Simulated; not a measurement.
{"property": "how strain changes a point defect's energies", "host": "fcc Pt", "formula": "Pt", "defect": "Fe on a site of Pt", "symbol": "Fe_Pt", "method": "Plane-wave PAW DFT, in a supercell of 108 sites with 6×6×6 k-points, Methfessel–Paxton smearing of 0.2 eV and the defect's own symmetry, at 0 K and without vibrations, dispersion or spin–orbit coupling. It started on that site and was rattled and relaxed, and no other site was searched. PBEsol relaxed the atoms to 0.005 eV/Å without strain, and to 0.01 at each strain of the series. r²SCAN and RPBE each moved the atoms again, without strain. Each method has its own lattice and elastic constants, and its cutoff's middle is 390 eV in PBEsol, 570 eV in r²SCAN and 390 eV in RPBE. Each relaxed cell was searched for lower electronic states of that symmetry. A strained one starts from the unstrained structure and magnetic order, so another form may come lower under strain. Dipoles come from the stress less the perfect supercell's, averaged over the defect's own symmetry.", "known_error": "On about 4×4×4 k-points the main method (PBEsol, or RPBE in Fe, Co and Ni) missed 63 measured volumes of solutes and vacancies in elemental metals by just over 25% of their mean size on average, with every clear sign right, which narrowly fails a mark that was set beforehand. It was worst in iron and for both vacancies that were checked, whose contractions came out about twice the measured ones. No compound was checked. The series' departures from straight lines depend on the k-mesh, and are unsure.", "definitions": "Strain and stress are positive in tension. The conventional cell's a lies along x and its b in the plane of x and y, and tensors are listed as xx, yy, zz, yz, xz and xy. The elastic dipole is minus the formation energy's slope in the strain, with the atoms' chemical potentials fixed. The relaxation volume is that energy's slope in the pressure, where 1 Å³ is 6.24 meV/GPa. It's the crystal's change of volume at a fixed number of sites. An atom's listed neighbours are only its nearest, and may leave out bonds that are over about a tenth longer. Under biaxial strain the crystal is a film on the named plane with a free face, and under uniaxial stress a bar along the named direction with free sides, both by linear elasticity.", "notes": ["r²SCAN has no value for the defect, since the perfect supercell fell into another electronic state."], "host_crystal": {"space_group": "Fm-3m", "a_b_c_Å": {"PBEsol": [3.918, 3.918, 3.918], "r²SCAN": [3.94, 3.94, 3.94], "RPBE": [3.992, 3.992, 3.992]}, "volume_per_atom_Å3": {"PBEsol": 15.03, "r²SCAN": 15.29, "RPBE": 15.91}, "bulk_modulus_GPa": {"PBEsol": 288, "r²SCAN": 272, "RPBE": 231}, "elastic_constants_in_PBEsol_GPa": {"C11": 359, "C12": 253, "C44": 76}}, "structure_in_PBEsol": {"point_group_within_0.04_Å": "m-3m", "in_words": "One Fe has 12 Pt at 2.73 Å, and lies on a site of Pt, which in the perfect crystal has 12 neighbours at a mean 2.77 Å. The largest moments, in μB, are 3.19 on Fe, 0.10 on Pt, 0.10 on Pt and 0.10 on Pt.", "nearest_atoms_Å": ["Fe 0.00 0.00 0.00", "Pt 1.93 1.93 0.00", "Pt 1.93 0.00 1.93", "Pt 1.93 0.00 -1.93", "Pt -1.93 1.93 0.00", "Pt -1.93 -1.93 0.00", "Pt 0.00 -1.93 -1.93", "Pt -1.93 0.00 1.93", "Pt 0.00 1.93 1.93", "Pt 0.00 -1.93 1.93", "Pt 1.93 -1.93 0.00", "Pt -1.93 0.00 -1.93", "Pt 0.00 1.93 -1.93"]}, "change_in_the_cell's_moment_μB": {"PBEsol": 5.5, "RPBE": 7.3}, "guest's_moment_μB": {"PBEsol": 3.2, "RPBE": 3.3}, "Bader_charges_and_volumes_in_PBEsol": "Fe +0.87 e and 9.7 Å³", "elastic_dipole_eV": {"PBEsol": [-4.7, -4.7, -4.7, 0.0, 0.0, 0.0], "RPBE": [-3.6, -3.6, -3.6, 0.0, 0.0, 0.0]}, "relaxation_volume_Å3": {"PBEsol": -2.6, "RPBE": -2.5}, "slopes_of_the_formation_energy": {"meV_per_%_of_biaxial_strain": {"(1 1 1)": {"PBEsol": 37, "RPBE": 27}}, "meV_per_%_of_strain_under_uniaxial_stress": {"[1 0 0]": {"PBEsol": 8, "RPBE": 6}}}, "agreement_of_the_methods": "Each of the defect's volumes and slopes has 2 methods. Of the 3 that aren't close to zero, they agree on every sign, and their range is a median 26% of the largest size.", "series_in_PBEsol": {"hydrostatic_pressure": {"volume_change_%": [-1.5, 0.0, 1.5], "pressure_GPa": [4.5, 0.0, -4.13], "defect": {"change_in_formation_energy_meV": [-75, 0, 67], "mean_distance_from_Fe_to_its_12_nearest_Pt_Å": [2.712, 2.726, 2.74]}}, "biaxial_strain_on_(1 1 1)": {"strain_%": [-2.0, -1.0, 0.0, 1.0, 2.0], "stress_GPa": [-8.05, -3.65, 0.0, 3.17, 6.1], "volume_change_per_unit_strain": 0.78, "defect": {"change_in_formation_energy_meV": [-60, -32, 0, 42, 93], "mean_distance_from_Fe_to_its_12_nearest_Pt_Å": [2.712, 2.719, 2.726, 2.733, 2.74]}}, "uniaxial_stress_along_[1 0 0]": {"strain_%": [-1.0, 0.0, 1.0], "stress_GPa": [-1.44, 0.0, 1.56], "volume_change_per_unit_strain": 0.17, "defect": {"change_in_formation_energy_meV": [-8, 0, 8], "mean_distance_from_Fe_to_its_12_nearest_Pt_Å": [2.725, 2.726, 2.728]}}}, "run_times": ["PBEsol relaxation, in the DFT code (108 atoms): 86 s on 32 vCPUs (Intel Xeon).", "PBEsol relaxation and search for lower states of the perfect supercell, in the DFT code (108 atoms): 134 s on 32 vCPUs (AMD EPYC).", "PBEsol relaxation and search for lower states, in the DFT code (108 atoms): 271 s on 32 vCPUs (Intel Xeon).", "PBEsol relaxations and searches for lower states under strain of the perfect supercell, in the DFT code, 3 runs (108 atoms): 250 to 913 s each on 32 vCPUs (AMD EPYC).", "PBEsol relaxations and searches for lower states under strain, in the DFT code, 3 runs (108 atoms): 631 to 2,695 s each on 32 vCPUs (Intel Xeon).", "r²SCAN relaxation and search for lower states of the perfect supercell, in the DFT code (108 atoms): 487 s on 32 vCPUs (Intel Xeon).", "r²SCAN relaxation and search for lower states, in the DFT code (108 atoms): 474 s on 32 vCPUs (AMD EPYC 9755).", "RPBE relaxation and search for lower states of the perfect supercell, in the DFT code (108 atoms): 155 s on 32 vCPUs (AMD EPYC).", "RPBE relaxation and search for lower states, in the DFT code (108 atoms): 231 s on 32 vCPUs (Intel Xeon)."]}